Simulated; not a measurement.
{"property": "binding energies and charge levels of a defect pair", "host": "wurtzite GaN", "formula": "GaN", "space_group": "P6_3mc", "defect": "Be on a site of Ga next to Cd on a site of Ga", "symbol": "Be_Ga–Cd_Ga", "method": "The defects' values and the gaps are calculated by DFT, and not measured. The main ones are the hybrid HSE06's, with r²SCAN's beside them where those were obtained. The program is the DFT code, a plane-wave PAW code, at 420 eV, with one mean-value k-point in each supercell. In every functional the cell is held at r²SCAN's lattice, and the host's sites and the distances between them are r²SCAN's. At each charge r²SCAN relaxed many starts in the small cell (sites, bonds made or broken, spins and random moves), and the best of those in the main cell. HSE06 then relaxed the best few at the charges that might be stable, with further starts where a carrier might settle on one atom. Charged cells have Kumagai and Oba's correction (Phys. Rev. B 89, 195205), by our own code, with the static permittivity. Band edges are the perfect crystal's in the same functional, a hybrid's from a coarse mesh plus r²SCAN's change to a fine one, and they aren't shifted to the measured gap. As a check of the size, r²SCAN's lowest structures were relaxed again in the large cell. There is no spin–orbit coupling, dispersion term or vibrational energy. Each run's spin is collinear and fixed. Open shells with no net spin were tried only on dangling bonds in a covalent crystal, or where some moments had turned over by themselves. Holes on separate anions were mostly tried only with parallel spins, so their net spin is undecided.", "known_error": "Against 60 measured levels of pairs, most of them in Si and none a deep one in an oxide, this method's HSE06 missed by 0.09 eV on average and by at most 0.42, so close levels or spins may be in the wrong order, and 14 of the 60 came out metastable or at or beyond a band's edge. Against 18 measured binding energies HSE06 missed by 0.21 eV on average and by at most 0.74, nearly always binding too strongly. Other functionals' values weren't checked against measurements. Levels in wide-gap oxides and nitrides are probably less sure, since they move with the share of exact exchange. The large cell moved about 95% of r²SCAN's levels and bindings by 0.09 eV or less, though it tends to move a layered host's further. Searching 61 defects again, with three times the random moves, found a lower state in HSE06 for 5 of them, by 0.2 to 0.5 eV, and at 7 of 183 stable charges.", "definitions": "The two parts are nearest neighbours of their kinds of site, and an interstitial lies beside its partner or on an atom beside it. A binding energy is the separate parts' energy less the pair's, so it's positive where they attract. At a fixed charge the parts share it in the cheapest way that their counted states allow, which may leave a hole (h⁺) or an electron (e⁻) to the crystal. At a given Fermi level each has its own stable charge, and electrons come and go at that level. A neutral defect is the lowest of its neutral state and its charged ones with their carriers given to the crystal, at the band's edge or self-trapped. Each charge has the lowest sites, shape and spin that were found for it, so a level may join states on unlike sites. Levels are thermodynamic. Stable charges, structures and unlabelled values are HSE06's. A level at or just beyond an edge is of a localised state, and may lie inside the real gap, above all where HSE06's is too narrow. Another functional's values are for the same charges, from its own valence band, and may lie outside its own gap. They're left out where no such state was obtained in it, or its lowest isn't counted. A state isn't counted if a carrier has over 30% of its weight spread on the far half of the atoms, so shallow, hydrogen-like levels are missing, and such a donor or acceptor shows as charged across the gap. Nor is one in which the host breaks down at an extreme charge, by joining its anions with more holes than the parts bring or by further atoms leaving their sites, though most that have a milder charge's shape do count, as do most pairs with v_O at +2. Such states weren't searched in full. A state's energy is its cell's less the perfect cell's, with its electrons exchanged at the valence band's top and no reservoir for its atoms. Its nearest atoms are in Å from its middle. An atom's moment is the spin in its share of the cell, which can be a neighbour's dangling bond's. A small v is a vacancy.", "notes_with_values_in_HSE06_unless_they_name_another_method": ["Some of these results are doubtful; see the notes after them."], "band_gap_eV": {"HSE06": 3.2, "r2SCAN": 2.35}, "binding_energies": {"at_fixed_charge": [{"reaction": "Be_Ga(0) + Cd_Ga(+1) → Be_Ga–Cd_Ga(+1)", "binding_eV": {"HSE06": 0.88, "r2SCAN": -0.02}}, {"reaction": "Be_Ga(-1) + Cd_Ga(0) → Be_Ga–Cd_Ga(-1)", "binding_eV": {"HSE06": 0.34, "r2SCAN": 0.2, "r2SCAN_in_the_large_cell": 0.18}}, {"reaction": "Be_Ga(-1) + Cd_Ga(-1) → Be_Ga–Cd_Ga(-2)", "binding_eV": {"HSE06": -0.37, "r2SCAN": -0.37, "r2SCAN_in_the_large_cell": -0.38}}], "by_fermi_level_in_HSE06": [{"fermi_level": "the valence band's top", "reaction": "Be_Ga(0) + Cd_Ga(0) → Be_Ga–Cd_Ga(+1) + e⁻", "doubt": "Undecided, since in HSE06 it would move by +0.6 eV with the rearranged states that aren't counted.", "binding_eV": {"HSE06": 0.89}}, {"fermi_level": "mid-gap", "reaction": "Be_Ga(-1) + Cd_Ga(-1) → Be_Ga–Cd_Ga(-2)", "binding_eV": {"HSE06": -0.37}}, {"fermi_level": "the conduction band's bottom", "reaction": "Be_Ga(-1) + Cd_Ga(-1) → Be_Ga–Cd_Ga(-2)", "binding_eV": {"HSE06": -0.37}}], "between_neutral_defects_in_HSE06": {"binding_eV": {"HSE06": 0.38}, "with_their_carriers_in_the_crystal": []}, "further_apart_in_r2SCAN": {"charge": -2, "about": "Some pairings beyond nearest neighbours, on the nearest pair's kinds of site, each relaxed once at its spin, with no search. A negative energy means that it's bound more strongly.", "pairings": [{"sites_apart_Å": 4.5, "energy_above_the_nearest_pair_eV": {"r2SCAN": -0.08}}, {"sites_apart_Å": 4.5, "energy_above_the_nearest_pair_eV": {"r2SCAN": -0.07}}, {"sites_apart_Å": 4.5, "energy_above_the_nearest_pair_eV": {"r2SCAN": -0.05}}]}}, "stable_charges_in_HSE06": [1, -1, -2], "charge_transition_levels": [{"transition": "(+1/-1)", "above_valence_band_eV": {"HSE06": 0.48, "r2SCAN": -0.21, "r2SCAN_in_the_large_cell": -0.2}, "below_conduction_band_in_HSE06_eV": 2.72}, {"transition": "(-1/-2)", "above_valence_band_eV": {"HSE06": 1.18, "r2SCAN": 0.8, "r2SCAN_in_the_large_cell": 0.8}, "below_conduction_band_in_HSE06_eV": 2.01}], "levels_of_metastable_charges_between": [{"transition": "(+1/0)", "above_valence_band_eV": {"HSE06": 0.5, "r2SCAN": -0.58, "r2SCAN_in_the_large_cell": -0.58}, "below_conduction_band_in_HSE06_eV": 2.69}, {"transition": "(0/-1)", "above_valence_band_eV": {"HSE06": 0.45, "r2SCAN": 0.17, "r2SCAN_in_the_large_cell": 0.17}, "below_conduction_band_in_HSE06_eV": 2.75}], "parts_alone": {"Be_Ga": {"stable_charges_in_HSE06": [0, -1], "charge_transition_levels": [{"transition": "(0/-1)", "above_valence_band_eV": {"HSE06": 0.41, "r2SCAN": -0.09}, "below_conduction_band_in_HSE06_eV": 2.79}]}, "Cd_Ga": {"stable_charges_in_HSE06": [0, -1], "charge_transition_levels": [{"transition": "(0/-1)", "above_valence_band_eV": {"HSE06": 0.47, "r2SCAN": 0.24, "r2SCAN_in_the_large_cell": 0.23}, "below_conduction_band_in_HSE06_eV": 2.73}]}}, "states": [{"method": "HSE06", "charge": 1, "stable_for_fermi_levels_eV": [0.0, 0.48], "net_spin_μB": 1, "structure": "One Be lies 0.35 Å from a 4-fold site of Ga, with 4 N at 1.66 to 1.92 Å. One Cd lies on a 4-fold site of Ga, with 3 N at 2.13 to 2.14 Å. Those two atoms are 3.21 Å apart. Of the host's other atoms, these have drawn together: N–N from 3.18 to 1.38 Å. Of the host's other atoms, these have drawn apart: Ga–N from 1.95 to 3.25 Å. Its largest moments, in μB, are 0.40 on N and 0.37 on N.", "energy_eV": {"HSE06": -778.776}, "of_which_Kumagai_Oba_correction_eV": 0.155, "nearest_atoms": ["Be 1.60 0.14 0.09", "Cd -1.60 -0.14 -0.09", "N 1.59 1.60 -0.69", "N 1.59 -0.11 1.74", "N 2.26 -1.32 -0.90", "N 0.88 -1.33 -0.92", "N -1.57 1.87 -0.82", "N -1.57 -0.17 2.04", "N -3.32 -1.18 -0.81"], "next_state_found": {"method": "HSE06", "higher_by_eV": {"HSE06": 0.3}, "net_spin_μB": 1, "structure": "One N lies 0.99 Å from a 4-fold site of Ga, with 1 N at 1.38 Å, 1 Be at 1.59 Å and 1 Cd at 2.46 Å. One Be lies 0.60 Å from a 4-fold site of Ga, with 3 N at 1.59 to 1.65 Å. One Cd lies on a 4-fold site of Ga, with 4 N at 2.17 to 2.46 Å. A 4-fold site of N is empty, 1.65 Å from the N, 2.32 Å from the Be and 1.78 Å from the Cd. Its largest moments, in μB, are 0.63 on N and 0.15 on N."}}, {"method": "HSE06", "charge": 0, "stable_for_fermi_levels_eV": null, "net_spin_μB": 0, "structure": "One Be lies on a 4-fold site of Ga, with 4 N at 1.72 to 1.75 Å. One Cd lies on a 4-fold site of Ga, with 4 N at 2.15 to 2.64 Å. Those two atoms are 3.10 Å apart. Of the host's other atoms, these have drawn together: N–N from 3.18 to 1.59 Å. Of the host's other atoms, these have drawn apart: Ga–N from 1.95 to 3.02 Å.", "energy_eV": {"HSE06": -778.271}, "of_which_Kumagai_Oba_correction_eV": 0}, {"method": "HSE06", "charge": -1, "stable_for_fermi_levels_eV": [0.48, 1.18], "net_spin_μB": 1, "structure": "One Be lies on a 4-fold site of Ga, with 4 N at 1.79 to 1.82 Å. One Cd lies on a 4-fold site of Ga, with 4 N at 2.14 to 2.29 Å. Those two atoms are 3.24 Å apart. Its largest moments, in μB, are 0.66 on N.", "energy_eV": {"HSE06": -777.825}, "of_which_Kumagai_Oba_correction_eV": 0.169, "nearest_atoms": ["Be -0.81 -1.41 0.01", "Cd 0.81 1.41 -0.01", "N -1.03 0.22 -0.70", "N 0.69 -2.20 -0.62", "N -0.80 -1.34 1.82", "N -2.31 -2.21 -0.63", "N 2.54 0.39 -0.74", "N 0.77 1.41 2.14", "N 0.77 3.44 -0.74"]}, {"method": "HSE06", "charge": -2, "stable_for_fermi_levels_eV": [1.18, 3.2], "net_spin_μB": 0, "structure": "One Be lies on a 4-fold site of Ga, with 4 N at 1.72 to 1.87 Å. One Cd lies on a 4-fold site of Ga, with 4 N at 2.16 to 2.20 Å. Those two atoms are 3.13 Å apart.", "energy_eV": {"HSE06": -776.64}, "of_which_Kumagai_Oba_correction_eV": 0.67, "nearest_atoms": ["Be -0.80 -1.35 -0.01", "Cd 0.80 1.35 0.01", "N -0.94 0.24 -0.65", "N -2.27 -2.25 -0.59", "N 0.75 -2.21 -0.59", "N -0.75 -1.34 1.86", "N 2.63 0.39 -0.70", "N 0.85 1.41 2.20", "N 0.85 3.44 -0.69"]}], "search": {"charges_tried": [-4, -3, -2, -1, 0, 1, 2, 3, 4], "r2SCAN_relaxations_in_the_small_cell": 388, "r2SCAN_relaxations_in_the_main_cell": 33, "HSE06_relaxations": 31}, "host_crystal": {"lattice": "relaxed in r²SCAN", "primitive_cell_Å": ["3.1830 0.0000 0.0000", "-1.5915 2.7566 0.0000", "0.0000 0.0000 5.1833"], "atoms_Å": ["Ga 0.0000 1.8377 0.0001", "Ga 1.5915 0.9189 2.5917", "N 0.0000 1.8377 1.9530", "N 1.5915 0.9189 4.5447"], "static_permittivity_in_r2SCAN_xx_yy_zz": [9.6, 9.6, 10.6], "supercells": {"small": {"atoms": 72, "nearest_image_Å": 9.9}, "main": {"atoms": 156, "nearest_image_Å": 12.6, "matrix": [[3, -1, 1], [-2, -3, 2], [1, -2, -2]], "k_point": [0.23, 0.27, 0.25]}, "large": {"atoms": 312, "nearest_image_Å": 16.4}}}, "notes_on_the_results": {"notes_with_values_in_HSE06_unless_they_name_another_method": ["Be_Ga–Cd_Ga(+1) has more bonds between the host's anions than at -2, so its further holes may be held by the rearranged host as much as by the defect.", "Be_Ga–Cd_Ga(+2) has a state in which atoms of the host have joined or left their sites to take the further holes, which isn't counted. It would lie under the less positive charges for a Fermi level below 0.36 eV.", "Be_Ga–Cd_Ga(+3) has a state in which atoms of the host have joined or left their sites to take the further holes, which isn't counted. It would lie under the less positive charges for a Fermi level below 0.29 eV.", "Be_Ga–Cd_Ga(+4) has a state in which atoms of the host have joined or left their sites to take the further holes, which isn't counted. It would lie under the less positive charges for a Fermi level below 0.04 eV."]}, "run_times": ["search of many r²SCAN relaxations, four at a time, in the small cell, 13 runs (72 atoms): 574 to 2,051 s each on 16 vCPUs (AMD EPYC).", "r²SCAN relaxation, in the main cell, 38 runs: 49 to 245 s each on 8 vCPUs (AMD EPYC, Intel Xeon).", "HSE06 band edges, in the primitive cell (4 atoms): 11 s on 32 vCPUs (AMD EPYC).", "r²SCAN band edges, in the primitive cell, 2 runs (4 atoms): 6 to 9 s each on 32 vCPUs (AMD EPYC).", "HSE06 relaxation, in the main cell, 32 runs: 6 to 23 s each on one H100.", "r²SCAN relaxation, in the large cell: 58 s on 32 vCPUs (AMD EPYC).", "r²SCAN relaxation, in the large cell, 4 runs: 6 to 12 s each on one H100."]}